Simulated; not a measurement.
{"formula": "Cu2SnS3", "space_group": "Cc", "property": "the optical frequencies, with the atoms that move in each", "method": {"name": "lattice dynamics at Γ, starting from the crystal as relaxed in LDA", "program": "our DFT code", "run_in": "LDA", "as_run": ["Our DFT code calculated the vibrations at Γ by perturbation theory in LDA, for the relaxed crystal."], "in_general": "The harmonic frequencies at the zone centre of the primitive cell are calculated in the ground state's own method and magnetic order, for a metal or an insulator. They leave out the longitudinal shift, anharmonicity and the rest of the zone, so they can't show that a crystal is stable. Against 15 or more crystals' measurements, r²SCAN's and HSE06's highest frequency was typically 2 or 3% off, more if soft. Our DFT code gives the force constants, or VASP the forces on displaced atoms, from which our own scripts take them. The scripts impose the crystal's symmetry and the acoustic sum rule, and find the modes."}, "notes": ["Our DFT code calculated the vibrations at Γ by perturbation theory in LDA, for the relaxed crystal."], "values": {"lowest_optical_vibration_at_Γ_in_cm⁻¹": 57, "highest_vibration_at_Γ_without_the_longitudinal_shift_in_cm⁻¹": 356}, "structure": {"cell": {"a": 6.526, "b": 11.296, "c": 6.546, "beta": 109.68}, "sites": [["Cu", "4a", 0, 0.0814, 0], ["Cu", "4a", 0.0089, 0.2482, 0.4996], ["Sn", "4a", 0.0197, 0.4069, 0.0172], ["S", "4a", 0.3662, 0.0934, 0.1127], ["S", "4a", 0.3726, 0.2639, 0.6369], ["S", "4a", 0.4108, 0.4155, 0.1371]], "relaxed_in": "LDA", "starting_structure": "a measured one from the Crystallography Open Database"}, "notes_on_the_results": {"notes": ["Optical vibrations at Γ in cm⁻¹, each with the element that has the largest share of its kinetic energy: 57 (42% Cu), 60 (43% Cu), 70 (69% Cu), 77 (52% Cu), 80 (46% Cu), 85 (57% Cu), 94 (60% Cu), 96 (55% Cu), 99 (54% Cu), 100 (55% Cu), 146 (58% Cu), 147 (78% Cu), 157 (84% Cu), 160 (84% Cu), 162 (93% Cu), 257 (73% S), 260 (75% S), 262 (76% S), 272 (80% S), 274 (80% S), 279 (93% S), 292 (84% S), 292 (89% S), 298 (91% S), 300 (88% S), 302 (82% S), 305 (92% S), 307 (90% S), 324 (97% S), 334 (86% S), 338 (88% S), 351 (82% S), 356 (83% S).", "Each element's frequency in cm⁻¹, if one of its atoms moved in every primitive cell, all in step, with the other atoms held, as a root mean square over sites and directions: Cu 147, Sn 160 and S 280. The root mean square of all the frequencies at Γ, with the three acoustic ones as zero, is 225 cm⁻¹."]}, "run_times": {"this_calculation": ["Our DFT code, LDA DFPT Γ-point phonons with their ground state (12 atoms, 448 k-points): 29 min on 16 vCPUs (Intel Xeon)."]}}